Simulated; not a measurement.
{"formula": "C16H13ClFN3O2S", "space_group": "P-1", "property": "spin–orbit splittings at the band edges", "method": {"name": "r²SCAN with spin–orbit coupling", "program": "dft", "known_error": "In our tests on 11 semiconductors with no atom heavier than tellurium, r²SCAN's split-off energies were typically 5% under the measured ones (in Carrier and Wei, arXiv:cond-mat/0403409), while its gaps are usually too narrow, and its spin splittings have had only one test against measurement (Sakano et al., arXiv:1205.3005)."}, "notes": ["The bands, and so the gap, were made self-consistent with spin–orbit coupling, with no atom moved.", "The crystal has an inversion, which with time reversal keeps every level twofold, so no band's spins are split.", "Coordinates of k are in the reciprocal axes of the conventional cell."], "caution": "The crystal's structure or ground state is in some doubt; see the notes after the results.", "values": {"r²SCAN_gap_without_the_coupling_eV": 1.97, "r²SCAN_gap_with_the_coupling_eV": 1.97, "valence_top_at": "zone-boundary point k = (0, 0.5, −0.5)", "conduction_bottom_at": "near k = (0.02, 0, −0.35)", "valence_spin_splitting_meV": 0, "valence_spin_splitting_coefficient_α_eV_Å": 0, "conduction_spin_splitting_meV": 0, "conduction_spin_splitting_coefficient_α_eV_Å": 0}, "structure": {"cell": {"a": 6.786, "b": 8.694, "c": 13.09, "alpha": 96.96, "beta": 88.46, "gamma": 95.11}, "sites": [["C", "2i", 0.1694, 0.3308, 0.0025], ["C", "2i", 0.1562, 0.0096, 0.3025], ["C", "2i", 0.1573, 0.9744, 0.1958], ["C", "2i", 0.1849, 0.1626, 0.3454], ["C", "2i", 0.1864, 0.0914, 0.1329], ["C", "2i", 0.2141, 0.2845, 0.2838], ["C", "2i", 0.2148, 0.2466, 0.1756], ["C", "2i", 0.2234, 0.5742, 0.2673], ["C", "2i", 0.237, 0.4447, 0.3328], ["C", "2i", 0.288, 0.6498, 0.5678], ["C", "2i", 0.3055, 0.8039, 0.6247], ["C", "2i", 0.313, 0.8155, 0.7322], ["C", "2i", 0.3167, 0.9394, 0.5758], ["C", "2i", 0.3324, 0.9616, 0.787], ["C", "2i", 0.3374, 0.0842, 0.6334], ["C", "2i", 0.3455, 0.0968, 0.7404], ["H", "2i", 0.0154, 0.2824, 0.0041], ["H", "2i", 0.1281, 0.9177, 0.3515], ["H", "2i", 0.179, 0.4398, 0.9694], ["H", "2i", 0.1363, 0.8549, 0.1608], ["H", "2i", 0.1809, 0.1933, 0.428], ["H", "2i", 0.1904, 0.062, 0.0503], ["H", "2i", 0.26, 0.2506, 0.956], ["H", "2i", 0.2857, 0.55, 0.6112], ["H", "2i", 0.3056, 0.7127, 0.7719], ["H", "2i", 0.2893, 0.6842, 0.3058], ["H", "2i", 0.3117, 0.9291, 0.4928], ["H", "2i", 0.3481, 0.1891, 0.5955], ["H", "2i", 0.3599, 0.2088, 0.7868], ["O", "2i", 0.3331, 0.6362, 0.0771], ["O", "2i", 0.4465, 0.4893, 0.8163], ["N", "2i", 0.2403, 0.3618, 0.1082], ["N", "2i", 0.2622, 0.4735, 0.4313], ["N", "2i", 0.2748, 0.6284, 0.4689], ["S", "2i", 0.3574, 0.5289, 0.1499], ["Cl", "2i", 0.0293, 0.4065, 0.7582], ["F", "2i", 0.3388, 0.9731, 0.8906]], "relaxed_in": "r²SCAN+rVV10", "starting_structure": "a measured one from the Crystallography Open Database"}, "ground_state": {"method": "r²SCAN+rVV10", "program": "dft", "energy_above_hull_meV_per_atom": 350, "magnetic_order": "none"}, "notes_on_the_results": {"notes": ["Without the coupling, neither edge is a threefold level that lies clear of the other bands, so no split-off energy is given.", "The remaining notes are on the crystal's structure and ground state.", "Its volume ends 7% smaller than in the measured structure from which it began. The calculation leaves out thermal and zero-point expansion.", "In our tests on crystals of molecules, so narrow a gap in r²SCAN+rVV10 was typically 25 to 40% narrower than HSE06's, which may itself be too narrow."]}, "run_times": {"this_property": ["r²SCAN single point, 2 runs (74 atoms): 17 s (18 k-points) and 56 s (60 k-points) on 16 vCPUs (Intel Xeon).", "r²SCAN single point with band energies, 2 runs (74 atoms, 18 k-points): 45 s (bands at 38 k-points) and 68 s (bands at 64 k-points) on 16 vCPUs (Intel Xeon).", "r²SCAN+SOC single point with band energies (74 atoms, 18 k-points, with a search for the band edges over many further k-points): 74 s on 16 vCPUs (Intel Xeon).", "Together these used 69 vCPU-minutes."]}}